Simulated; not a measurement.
{"formula": "La4Ag3Ga", "space_group": "P4/mmm", "property": "relaxed structure and formation energy", "method": {"name": "r²SCAN", "program": "dft", "known_error": "On alloys and other crystals with few anions or none in our tests, it missed measured formation enthalpies by 0.05 eV per atom and volumes by 1.5% on average. Its competing phases and elements may have used one too. Put on one zero, their energies agreed within 0.13 meV per atom in nine of ten, but about one magnetic run in fifty ended in another state."}, "notes": ["A learned potential took the relaxation's first steps, and DFT finished it. No distortion of lower symmetry was looked for, except any that an order of spins or orbitals brings, so the crystal may be unstable against one.", "The hull is built from a list of measured and predicted phases of these elements, in the same method. Most of those were relaxed by a learned potential and then loosely by DFT, which in a few left the potential's cell as it was.", "In our tests the cohesive energies of 22 transition metals missed by 0.4 eV per atom on average, and a compound carries its elements' errors in proportion.", "The states at the Fermi level are averaged over about 0.1 eV.", "A label such as La1 counts that element's sites, in the structure's order.", "The formation energy is relative to double hcp La, fcc Ag and α-Ga.", "Our list of phases has no other structure of this formula, so none was compared."], "caution": "Some of these results are doubtful; see the notes after them.", "values": {"formation_energy_eV_per_atom": -0.356, "energy_above_hull_meV_per_atom": 18, "cohesive_energy_eV_per_atom": 3.75, "band_gap_eV": 0.0, "states_at_fermi_level_per_eV_per_atom": 0.7, "unenhanced_sommerfeld_coefficient_mJ_per_K2_per_mol_of_atoms": 1.64, "density_g_per_cm3": 7.15, "volume_Å3_per_atom": 27.54, "magnetic_order": "ferromagnetic", "kind_of_order_is_decided_in_this_method": false, "net_moment_μB_per_formula_unit": 0.29, "dimensions_of_bonding": 3, "is_polar": false, "nearest_neighbours_Å": {"La–Ga": 3.25, "La–Ag": 3.27}, "neighbours": {"La1": "8 Ag (4 at 3.27 and 4 at 3.31 Å) and 6 La (4 at 3.78, 1 at 3.89 and 1 at 3.90 Å)", "La2": "4 Ga at 3.25 Å, 4 Ag at 3.35 Å and 6 La (1 at 3.70, 4 at 3.78 and 1 at 3.90 Å)", "Ag1": "8 La at 3.31 Å and 6 Ag (4 at 3.78 and 2 at 3.83 Å)", "Ag2": "8 La (4 at 3.27 and 4 at 3.35 Å) and 5 Ag (4 at 3.78 and 1 at 3.83 Å)", "Ga": "8 La at 3.25 Å [cube]"}, "shortest_distances_of_other_pairs_Å": {"Ga–Ga": 3.78, "Ag–Ga": 3.86}, "lowest_mixture_of_other_formulas": [{"formula": "LaAg", "space_group": "Pnma", "share_of_atoms": 0.75, "formation_energy_eV_per_atom": -0.268, "structure_is_by_analogy": true}, {"formula": "LaGa", "space_group": "Cmcm", "share_of_atoms": 0.25, "formation_energy_eV_per_atom": -0.69, "structure_is_from": "the Materials Project"}], "energy_above_that_mixture_meV_per_atom": 18}, "structure": {"cell": {"a": 3.784, "c": 15.386}, "sites": [["La", "2g", 0, 0, 0.1264], ["La", "2g", 0, 0, 0.3798], ["Ag", "1c", 0.5, 0.5, 0], ["Ag", "2h", 0.5, 0.5, 0.2489], ["Ga", "1d", 0.5, 0.5, 0.5]], "relaxed_in": "r²SCAN", "before_relaxation": {"source": "a calculated one from the Alexandria database", "space_group": "P4/mmm", "cell": {"a": 3.778, "c": 15.52}, "sites": [["La", "2g", 0, 0, 0.127], ["La", "2g", 0, 0, 0.3804], ["Ag", "1c", 0.5, 0.5, 0], ["Ag", "2h", 0.5, 0.5, 0.2514], ["Ga", "1d", 0.5, 0.5, 0.5]]}}, "notes_on_the_results": {"notes": ["The relaxed crystal is itself among the listed phases, one from Alexandria.", "The magnetic order is undecided, since the lowest states are too close to rank with confidence. DFT often gives a metal weak moments that the real one lacks, so this one's may not be real."]}, "run_times": {"relaxation_and_ground_state": ["The learned potential PET-MAD, first guess at the structure, which DFT may not use (8 atoms): 13 s on 4 vCPUs (AMD EPYC).", "r²SCAN single point, 10 runs (8 atoms): from 10 s (243 k-points, light settings) to 65 s (243 k-points, spin-polarised, light settings) on 4 vCPUs (AMD EPYC), summing to 4.6 min.", "r²SCAN single point, 2 runs (16 atoms, 100 k-points, spin-polarised, light settings): 23 to 29 s each on 16 vCPUs (AMD EPYC).", "r²SCAN relaxation (8 atoms, 196 k-points, spin-polarised, 4 steps): 16 s on 16 vCPUs (AMD EPYC).", "r²SCAN single point with band energies (8 atoms, 392 k-points, bands at 111 k-points, spin-polarised): 31 s on 16 vCPUs (AMD EPYC).", "Together these used 46 vCPU-minutes."]}}